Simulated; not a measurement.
{"title": "HF splitting its H–F bond, from starts over In and PH, on bare InP(110) (after 1 HF)", "sort": "an anion's further protonation", "process": "chemical etching, by neutral molecules or atoms in a vacuum, with no ions, light or solvent", "equation": "*PH + HF(g) → F (on 1 In) + *PH–H", "notation": "A star marks an atom that is bound to the rest of the solid, a dot a dangling bond, and (g) one molecule or atom in the gas. A cation is written with every halogen that touches it, shared ones included, and without its other anions, so that isn't its valence.", "surface": "bare InP(110). The surface had already been through *In + *P + HF(g) → *In–F + *P–H. Each earlier step gave the lowest such product that a search found, whatever its barrier.", "molecules": ["HF, hydrogen fluoride"], "series": [{"series": "A molecule parts over two of the surface's atoms (the etchant: HF; the proton's relay: none; the earlier steps: 1 × HF on one anion; the atoms to which its halves are drawn: a cation and PH)", "what_changes": "the surface and its site", "here": "bare InP(110); In and PH"}, {"series": "A molecule parts over two of the surface's atoms (the etchant: HX; the proton's relay: none; the surface: bare InP(110); the earlier steps: 1 × HX on one P; the atoms to which its halves are drawn: In and PH)", "what_changes": "the halogen X", "here": "F"}], "method": {"slab": "The slab was cut from the bulk crystal, with 5 atomic layers and a bare, relaxed back. The lowest 2 are held. For this record DFT relaxed all but the 24 held atoms of the slab's 62 (In₃₀P₃₀HF), in a periodic cell of 12.49 by 11.77 Å at 90° (1.47 nm²) that is 25 Å high. The cell's sides and the held atoms' places were set beforehand, with our DFT code, another plane-wave PAW code.", "dft": "Plane-wave PAW DFT in VASP 6.6.1, with a cutoff of 500 eV, a 2×2 mesh of k-points shifted from Γ by 0.5 and 0.5 of a step, Gaussian smearing of 0.01 eV and a dipole correction. Each gas is one molecule in a box, at the same cutoff. The PAW datasets are VASP's F_GW_new, H_GW, In_d and P_h, whose projectors are applied in real space on slabs. Structures were converged on r²SCAN+rVV10's own forces, to 0.03 eV/Å unless a doubt says otherwise, by our optimiser, in which a learned potential only chooses the next point. A few later relaxations took BFGS steps instead. Each energy is then a single point from a fresh start, with its total moment held at a whole number. Where a closed shell on a slab had orbitals that polarise easily, or a narrow gap, a start with opposed moments was tried too, and a triplet if that won, if the gap was narrow or, in r²SCAN+rVV10, if one atom had filled and empty levels close together. A molecule with a small gap was tried at other total moments. Other methods began from r²SCAN+rVV10's moments, and on a slab kept an open shell's total. The lowest state is given, and that search can miss a lower one. The values in HSE06-D3(BJ), rev-vdW-DF2 and RPBE are such single points on r²SCAN+rVV10's structures, and not those methods' own minima or saddles. RPBE has no dispersion term, so can put a state that dispersion binds, as it does a large adsorbed molecule, far too high. Short launches in RPBE start each run, seed its spins, and print the charges of r²SCAN+rVV10's orbitals, which they then hold still. Their energies and forces, of which VASP can warn, aren't used. HSE06's exact exchange is on VASP's coarser grid (PRECFOCK = Fast), which by an estimate puts about 1% of such cases off by 0.02 to 0.05 eV, or over 10% of a small value.", "search": "Paths were searched with the potential PET-MAD (PET-MAD-S 1.6, learned from r²SCAN without spin), with D3(BJ) added. From 3 choices of reacting atoms it relaxed 105 poses with the bonds half made, tried to climb from 11 of them to saddles, and drove the bonds from 10 other starts, and found 13 paths, repeats included. 5 of the lowest paths were then tried in DFT. The record gives one that runs downhill from the gas if there is one, and otherwise the lowest, preferring those without side reactions. Each saddle has a negative curvature in DFT, and was followed down on both sides. A lower path, or another reaction altogether, may exist. Any barrier between the gas and the path's start wasn't searched for in DFT. Beside those counts, a second search from 30 new starts, with another learned potential, offered DFT two further paths. DFT also relaxed an adsorbed form that an earlier search had met on this surface, for this step or another. That gave the adsorbed complex.", "zero_point_terms": "They are harmonic, from the vibrations of 10 atoms at and around the reacting bonds, with all the others held. DFT's are from central differences of 0.03 Å, which soften the turning of an X–H, so that a free H₂'s or HF's reads up to about 200i cm⁻¹. "}, "known_errors": ["This sort of step hasn't been checked against measurements. Where 17 saddles from the same search were set against experiments, mostly for small molecules on silicon and metals, r²SCAN+rVV10's energy from the gas was off by 0.38 eV on average (70% of their mean size), and too low in 16. These checks, and any counts of repeated searches, are from calculations in our DFT code, another code. The quickest 26 of 28 steps that were searched afresh in both codes had the same sort of outcome, though in one a search found only a part of the path. Their r²SCAN+rVV10 barriers and other energies differed by a mean 0.018 eV (under 2%), and by at most 0.05 eV but for two reaction energies (0.13 and 0.28 eV), whose searches probably found different products. The other 2 weren't compared.", "In a random 44 steps with a whole barrier, a harder search from another seed moved that by a mean 0.04 eV (3%), and lowered no highest saddle by over 0.05 eV, but in two it found only a barrier 0.3 or 0.5 eV (5 or 48%) higher. Of eight with a partial or stray path, it lowered one by 1.05 eV (75% of those barriers' mean). Of 11 with no barrier, it gave a saddle in one. ", "Energies are electronic ones, extrapolated to no smearing, with no zero-point, thermal or entropy terms and no spin–orbit coupling. They hold for this slab and coverage, and the slab's size wasn't varied for this case.", "A surface that earlier steps prepared may not be in its lowest form. "], "doubts": ["Some of these results are doubtful; see the notes after them."], "reacting_bonds": {"mechanism_searched": "The molecule's F is drawn towards In, but may end elsewhere. Its H goes to PH.", "site_and_mechanism": "over two bonded atoms", "bonds_to_form": ["P55–H64"], "bonds_to_break": ["F63–H64"], "pairs_that_the_search_drew_together": ["In49–F63"], "bonds_free_to_break_or_stay": ["In49–P55"]}, "outcome": "One saddle was found on the path.", "values": [{"quantity": "barrier, for a later part of the step", "definition": "The energy of the saddle less that of the adsorbed complex. The path itself starts 1.03 eV above the latter, and no barrier between those two was calculated.", "eV": {"r²SCAN+rVV10": 1.09, "HSE06-D3(BJ)": 1.21, "rev-vdW-DF2": 1.07, "RPBE": 1.09}, "agreement": "The slab's 3 methods with dispersion span 0.14 eV, or 13% of r²SCAN+rVV10's value.", "zero_point_term_to_add_eV": {"r²SCAN+rVV10": -0.09}}, {"quantity": "saddle's energy from the gas, for a later part of the step", "definition": "The energy of the saddle less that of the reactants apart. It's negative where the saddle lies below the gas's level.", "eV": {"r²SCAN+rVV10": -0.15, "HSE06-D3(BJ)": 0.13, "rev-vdW-DF2": -0.02, "RPBE": 0.38}, "agreement": "The slab's 3 methods with dispersion disagree on the sign, and span 0.28 eV, or 187% of r²SCAN+rVV10's value. RPBE, without dispersion, has the opposite sign to r²SCAN+rVV10.", "zero_point_term_to_add_eV": {"r²SCAN+rVV10": -0.05}}, {"quantity": "reverse barrier, for a part of the step", "definition": "The energy of the saddle less that of the path's end.", "eV": {"r²SCAN+rVV10": 0.12, "HSE06-D3(BJ)": 0.13, "rev-vdW-DF2": 0.12, "RPBE": 0.14}, "agreement": "The slab's 3 methods with dispersion span 0.01 eV, or 8% of r²SCAN+rVV10's value.", "zero_point_term_to_add_eV": {"r²SCAN+rVV10": -0.07}}, {"quantity": "adsorption energy", "definition": "The energy of the adsorbed complex less that of the reactants apart. It's negative where the gas binds, before it reacts. Only places near the reacting sites were searched.", "eV": {"r²SCAN+rVV10": -1.23, "HSE06-D3(BJ)": -1.08, "rev-vdW-DF2": -1.09, "RPBE": -0.71}, "agreement": "The slab's 3 methods with dispersion agree on the sign, and span 0.15 eV, or 12% of r²SCAN+rVV10's value. RPBE, without dispersion, has the same sign as r²SCAN+rVV10.", "zero_point_term_to_add_eV": {"r²SCAN+rVV10": 0.04}}, {"quantity": "reaction energy", "definition": "The energy of the path's end less that of the reactants apart. It's negative where the step releases energy. The product is the minimum in which this path ends, and may not be the lowest.", "eV": {"r²SCAN+rVV10": -0.26, "HSE06-D3(BJ)": 0.0, "rev-vdW-DF2": -0.14, "RPBE": 0.24}, "agreement": "The slab's 3 methods with dispersion span 0.26 eV, or 100% of r²SCAN+rVV10's value. RPBE, without dispersion, has the opposite sign to r²SCAN+rVV10.", "zero_point_term_to_add_eV": {"r²SCAN+rVV10": 0.02}}, {"quantity": "reaction energy to the lowest product found", "definition": "The energy of the same bond's splitting, to the lowest product found, which another step's search on this surface had reached, and DFT relaxed again here. No path to that product was calculated. This case's series take this value. Its route or site: over two bonded atoms. In it In51 is bonded to F63, P57, P45 and P55; P55 is bonded to H64, H62, In49 and In51; F63 is bonded to In51 and In40; H64 is bonded to P55. The lowest product also has In40–F61 formed, and In40–P55 parted, which its energy includes.", "eV": {"r²SCAN+rVV10": -1.39, "HSE06-D3(BJ)": -0.93, "rev-vdW-DF2": -1.09, "RPBE": -0.59}, "agreement": "The slab's 3 methods with dispersion agree on the sign, and span 0.46 eV, or 33% of r²SCAN+rVV10's value. RPBE, without dispersion, has the same sign as r²SCAN+rVV10."}], "states": {"about": "All of these are r²SCAN+rVV10's, unless a key names another method. An atom's number is its place in the cell, and a bonded neighbour is any atom within about 1.3 times the sum of the covalent radii, which at a saddle can be a mere contact. Energies count from the surface before the step, with any arriving gas far away. An imaginary wavenumber is from DFT's curvature along a direction that the optimiser's model gave, so its size is roughly a lower limit. Stiff vibrations are the harmonic ones above 1300 cm⁻¹, of the atoms around the reacting bonds alone. A slab's gap and edges are those of the whole thin slab at its k-points, surface states and underside included, so they aren't the material's own. Those points omit Γ, so they can overstate even the slab's gap, and serve only to compare states. Where a molecule has no bound empty level, its LUMO is a state of its box. The dipole is the whole cell's, and is positive where its positive end is on top. Bader's charges are from VASP's smooth valence density, in basins that critic2 found, and in tests lay up to 0.23 e from those of our DFT code (about 6% of Si's, and 10% of H's). ", "in_order": [{"state": "the surface before the step", "is": "a minimum", "lengths_Å": {"In49–P55": 2.63}, "stiff_vibrations_per_cm": [2395], "bonded_neighbours_Å": {"In49": "F61 1.98, P59 2.51, P43 2.55, P55 2.63", "P55": "H62 1.42, In51 2.53, In40 2.58, In49 2.63"}, "bader_charges_e": {"In49": 1.22, "P55": -0.19}, "gap_eV": {"r²SCAN+rVV10": 1.9, "HSE06-D3(BJ)": 2.29}, "band_edges_from_the_vacuum_eV": {"r²SCAN+rVV10": {"highest_filled": -5.92, "lowest_empty": -4.02}, "HSE06-D3(BJ)": {"highest_filled": -6.14, "lowest_empty": -3.85}}, "dipole_e_Å": -0.22}, {"state": "the arriving gas", "is": "a molecule of HF", "lengths_Å": {"F63–H64": 0.92}, "stiff_vibrations_per_cm": [4055], "bonded_neighbours_Å": {"F63": "H64 0.92", "H64": "F63 0.92"}, "bader_charges_e": {"F63": -0.77, "H64": 0.77}, "homo_lumo_gap_eV": {"r²SCAN+rVV10": 9.72, "HSE06-D3(BJ)": 10.73}}, {"state": "the adsorbed complex", "is": "a minimum off the path, the lowest that was found with the gas whole, which may lie at another site", "energy_eV": -1.23, "lengths_Å": {"F63–H64": 1.1, "F63–In53": 2.22, "H64–F61": 1.2}, "stiff_vibrations_per_cm": [1478, 2392], "bonded_neighbours_Å": {"In53": "F63 2.22, P59 2.52, P57 2.55, P47 2.56", "F61": "H64 1.20, In49 2.15", "F63": "H64 1.10, In53 2.22", "H64": "F63 1.10, F61 1.20"}, "bader_charges_e": {"In53": 1.06, "F61": -0.77, "F63": -0.79, "H64": 0.75, "sum over the atoms from the gas": -0.04}, "gap_eV": {"r²SCAN+rVV10": 1.91, "HSE06-D3(BJ)": 2.3}, "dipole_e_Å": -0.1, "other_bonds_since_the_reactants": "In53–F63 and F61–H64 formed"}, {"state": "the path's start", "is": "a minimum", "energy_eV": -0.2, "lengths_Å": {"P55–H64": 2.04, "F63–H64": 0.99, "In49–F63": 2.3, "In49–P55": 3.24}, "other_bonds_since_the_reactants": "In53–F61 formed"}, {"state": "the saddle", "is": "a saddle", "energy_eV": -0.15, "lengths_Å": {"P55–H64": 1.64, "F63–H64": 1.22, "In49–F63": 2.12, "In49–P55": 3.57}, "angles_deg": {"F63–H64–P55": 174, "In49–P55–H64": 39}, "imaginary_wavenumber_per_cm": 400, "stiff_vibrations_per_cm": [2406], "bonded_neighbours_Å": {"In49": "F63 2.12, F61 2.15, P59 2.45, P43 2.52", "P55": "H62 1.41, H64 1.64, In51 2.52, In40 2.60", "F63": "H64 1.22, In49 2.12", "H64": "F63 1.22, P55 1.64"}, "bader_charges_e": {"In49": 1.28, "P55": -0.07, "F63": -0.72, "H64": 0.36, "sum over the atoms from the gas": -0.36}, "gap_eV": {"r²SCAN+rVV10": 1.9, "HSE06-D3(BJ)": 2.29}, "dipole_e_Å": -0.14, "other_bonds_since_the_reactants": "In53–F61 formed"}, {"state": "the path's end", "is": "a minimum", "energy_eV": -0.26, "lengths_Å": {"P55–H64": 1.42, "F63–H64": 1.87, "In49–F63": 2.0, "In49–P55": 3.79}, "stiff_vibrations_per_cm": [2261, 2436], "bonded_neighbours_Å": {"In49": "F63 2.00, F61 2.17, P59 2.47, P43 2.55", "P55": "H62 1.41, H64 1.42, In51 2.56, In40 2.61", "F63": "In49 2.00", "H64": "P55 1.42"}, "bader_charges_e": {"In49": 1.35, "P55": 0.5, "F63": -0.74, "H64": -0.31, "sum over the atoms from the gas": -1.05}, "gap_eV": {"r²SCAN+rVV10": 1.89, "HSE06-D3(BJ)": 2.29}, "dipole_e_Å": -0.23, "other_bonds_since_the_reactants": "In53–F61 formed"}]}, "structures": {"about": "Positions in Å of the reacting groups and the atoms that hold them, with the vacuum along +z. The minima and saddles are r²SCAN+rVV10's. The slab is periodic in its plane, so two bonded atoms may be printed a cell apart.", "the path's start": "In40 6.24 2.92 12.45; P43 4.12 -1.49 12.51; In49 3.35 -0.02 14.38; In51 8.55 0.35 14.14; P55 6.27 1.37 14.54; P59 2.02 2.00 14.78; F61 1.64 -1.06 15.25; H62 6.64 2.37 15.48; F63 4.73 -0.64 16.12; H64 5.42 -0.03 15.76", "the saddle": "In40 6.24 2.96 12.42; P43 4.11 -1.49 12.51; In49 3.31 -0.12 14.47; In51 8.64 0.31 14.14; P55 6.48 1.53 14.58; P59 2.06 1.97 14.76; F61 1.58 -1.09 15.30; H62 6.91 2.49 15.52; F63 4.82 -0.36 15.94; H64 5.55 0.48 15.43", "the path's end": "In40 6.23 3.04 12.35; P43 4.10 -1.48 12.53; In49 3.37 -0.20 14.61; In51 8.74 0.23 14.14; P55 6.66 1.68 14.53; P59 2.12 1.93 14.78; F61 1.54 -1.11 15.34; H62 7.05 2.61 15.51; F63 4.81 -0.59 15.96; H64 5.71 0.90 15.25"}, "notes_on_the_results": {"doubts": ["The path's start lies 1.03 eV above the adsorbed complex. No path up to it was converged, so a higher saddle may lie there.", "One of the adsorbed forms that were tried reacted as DFT relaxed it, by this step or another, so there may be a way with no barrier.", "By the path's start F61 has already moved by over 1 Å, with In53–F61 formed. No saddle was located for that, and one may lie higher."]}, "run_times": ["search for the lowest product with the learned potential PET-MAD and D3(BJ), 2 runs (62 to 64 atoms): 83 to 172 s each on 16 vCPUs (AMD EPYC, Intel Xeon).", "r²SCAN+rVV10 relaxation in VASP, with the learned potential PET-MAD choosing the steps, 9 runs (60 to 64 atoms): 289 to 1,246 s each on 32 vCPUs (AMD EPYC, Intel Xeon).", "r²SCAN+rVV10 single point in VASP, after a rough start in RPBE, 13 runs (60 to 64 atoms): 390 to 1,556 s each on 32 vCPUs (AMD EPYC, Intel Xeon).", "r²SCAN+rVV10 relaxation of a molecule in VASP, with the learned potential PET-MAD choosing the steps (2 atoms): 112 s on 8 vCPUs (AMD EPYC).", "r²SCAN+rVV10 single point of a molecule in VASP, after a rough start in RPBE (2 atoms): 94 s on 8 vCPUs (AMD EPYC).", "relaxations with the learned potential PET-MAD and D3(BJ) (62 atoms): 86 s on 8 vCPUs (AMD EPYC).", "search for the step's paths with the learned potential PET-MAD and D3(BJ) (64 atoms): 1,305 s on 16 vCPUs (AMD EPYC).", "starts for a second search with the learned potential PET-MAD and D3(BJ) (64 atoms): 252 s on 8 vCPUs (AMD EPYC).", "searches for saddles and their ends with a learned potential, and not DFT (64 atoms): 161 s on one shared H100.", "single points on a second search's paths with the learned potential PET-MAD and D3(BJ) (64 atoms): 59 s on 4 vCPUs (Intel Xeon).", "r²SCAN+rVV10 search for saddles and their ends in VASP, with the learned potential PET-MAD choosing the steps (64 atoms): 6,461 s on 32 vCPUs (AMD EPYC).", "r²SCAN+rVV10 relaxation in VASP, by BFGS steps (64 atoms): 4,257 s on 32 vCPUs (Intel Xeon).", "rev-vdW-DF2 single point in VASP, after a rough start in RPBE, 5 runs (62 to 64 atoms): 338 to 546 s each on 32 vCPUs (AMD EPYC).", "RPBE single point in VASP, after a rough start in RPBE, 5 runs (62 to 64 atoms): 201 to 448 s each on 32 vCPUs (AMD EPYC, Intel Xeon).", "HSE06-D3(BJ) single point in VASP, after a rough start in RPBE, 5 runs (62 to 64 atoms): 2,509 to 4,369 s each on 32 vCPUs (AMD EPYC, Intel Xeon).", "rev-vdW-DF2 single point of a molecule in VASP, after a rough start in RPBE (2 atoms): 34 s on 8 vCPUs (AMD EPYC).", "RPBE single point of a molecule in VASP, after a rough start in RPBE (2 atoms): 20 s on 8 vCPUs (AMD EPYC).", "HSE06-D3(BJ) single point of a molecule in VASP, after a rough start in RPBE (2 atoms): 30 s on 8 vCPUs (AMD EPYC).", "r²SCAN+rVV10 force constants by finite differences in VASP, 4 runs (62 to 64 atoms): 8,653 to 11,441 s each on 32 vCPUs (AMD EPYC).", "r²SCAN+rVV10 force constants by finite differences in VASP (2 atoms): 263 s on 8 vCPUs (AMD EPYC)."]}